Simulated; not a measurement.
{"formula": "NdPS", "space_group": "Pnma", "property": "point defect", "of": {"defect": "Cl on S's site", "site": ["S", "4c", 0.4844, 0.25, 0.6894]}, "method": {"name": "HSE06 supercell at one k-point, with the atoms held where r²SCAN left them after a search in PBEsol, and corrected for its size", "program": "VASP 6.6.1, with our DFT code for the band gap and the permittivities, and pydefect 0.10.1 for the correction"}, "notes": ["Charges from +1 to −1 were calculated, in a supercell of 96 atoms whose images lie 11.2 Å apart. There, at one mean-value k-point, away from Γ, VASP relaxed eleven defect structures with PBEsol, and then, with r²SCAN, the best at each charge that the defect held. A relaxation stops, often at its first step in the second functional, once it is predicted to gain under 4 meV more in the first or 8 meV in the second, and that gain is counted. One that runs out of steps may have up to 50 meV left. The size correction (after Kumagai and Oba) uses a static permittivity of 15.6 to 17.6 by axis. Of two sites it is on the one that is lowest at a charge of +1, by 0.09 eV in PBEsol. Its other charges were started only there, and on another site its levels may differ.", "Only the nearest neighbours are listed, so longer bonds may be left out.", "A shallow level's depth isn't the hybrid's own, since the model takes its mass and permittivity from the study in r²SCAN.", "The remaining notes are on the crystal's structure and ground state.", "Nd is calculated as trivalent, with its 4f electrons held in the core, so their moment and levels are left out. Its PAW file is pslibrary's, regenerated with an added f projector that was set by agreement with VASP."], "caution": "Some of these results are doubtful; see the notes after them.", "structure": {"cell": {"a": 5.586, "b": 5.517, "c": 17.196}, "sites": [["Nd", "4c", 0.0164, 0.25, 0.148], ["Nd", "4c", 0.483, 0.25, 0.8626], ["P", "8d", 0.1949, 0.5451, 0.9972], ["S", "4c", 0.0124, 0.25, 0.3175], ["S", "4c", 0.4844, 0.25, 0.6894]], "relaxed_in": "r²SCAN", "starting_structure": "a calculated one from the Materials Project"}, "values": {"host_band_gap_eV": 0.76, "stable_charges": [1, 0], "transition_levels": [{"charges": "+1/0", "above_valence_band_eV": 0.75, "below_conduction_band_eV": 0.02, "kind": "shallow donor"}]}, "ground_state": {"method": "r²SCAN", "program": "our DFT code", "energy_above_hull_meV_per_atom": 0, "magnetic_order_without_4f_moments": "none"}, "notes_on_the_results": {"notes": ["VASP then ran HSE06 on two of the defect's structures and on the perfect cell, with the atoms held. Those are the states that were stable in r²SCAN or might become so, and the hybrid hasn't tested any other charge. The valence-band top is the perfect cell's highest level, moved by r²SCAN's step from its k-point to the true top, and the gap of 0.8 eV is HSE06's by our DFT code. The 4f electrons of Nd are held in the core, so any band edge, level or trapping that they would bring is left out.", "As the Fermi level rises through the gap, the defect's charge goes from +1 to 0. (+1/0) is shallow: no deeper state of its electron was found, and a hydrogen-like model with a calculated band mass of 0.32 free-electron masses binds it by roughly 0.016 eV. No negative state was found to be stable in the gap.", "Counting from the valence-band top, the study from r²SCAN's energies, in the same gap, has (+1/0) shallow, about 0.016 eV from the conduction-band bottom by a hydrogen-like model.", "At a charge of +1, it has 5 Nd at 2.92 to 3.13 Å and 4 S at 3.45 to 3.49 Å, where S had 5 Nd at 2.85 to 2.98 Å and 4 S at 3.49 to 3.53 Å.", "In HSE06 some of the charge is in a band at a charge of 0, so that state is left out.", "At a charge of −1 the extra electrons spread widely from each of the search's usual starting structures that settled in PBEsol, whose conduction band lies too low. So four distorted starting structures were relaxed again at a k-point where that band lies 0.51 eV higher. None gave a settled structure with those electrons localised in the gap. A DX centre isn't ruled out.", "These further numbers aren't settled. A state at a charge of 0 isn't counted, since some of the charge is in a band. If it is counted, then by HSE06's own states, at +1 and 0, (+1/0) lies 0.27 eV inside the conduction band. The energy of so spread an electron depends on the cell. At its one k-point, the perfect crystal's lowest empty level lies 0.45 eV above the conduction-band bottom, and the electron gains up to 0.06 eV by exchange with itself.", "The remaining notes are on the crystal's structure and ground state.", "Learned potentials relaxed some other structures of this formula and put them higher, and DFT didn't calculate them, so one may still be lower.", "In r²SCAN, a gap as narrow as this crystal's is often half the real one, or less."], "on_the_method": {"known_error": "Twenty donors' levels were 0.13 eV from measured ones on average, but the eight deeper than 0.1 eV were 0.3 off and the worst 1.2."}}, "run_times": {"this_property": ["Our DFT code, r²SCAN single point (24 atoms, 18 k-points): 12 s on 4 vCPUs (AMD EPYC).", "Our DFT code, HSE06 single point with band energies (24 atoms, 36 k-points, bands at 5 k-points): 7.1 min on 32 vCPUs (AMD EPYC).", "Our DFT code, r²SCAN single point with band energies (24 atoms, 36 k-points, bands at 4 k-points): 25 s on 4 vCPUs (AMD EPYC).", "Our DFT code, r²SCAN DFPT Γ-point phonons, permittivity and Born charges with their ground state (24 atoms, 50 k-points, 6×6×6 k-mesh for the field's response in a reduced basis): 22 min on 16 vCPUs (AMD EPYC).", "pydefect, finite-size charge corrections, 19 runs: 2 to 4 s each on 4 vCPUs (AMD EPYC), summing to 45 s.", "Its runs, timed or not, include those on the perfect crystal, and the semilocal search for the defect's structures."]}}